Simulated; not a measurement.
{"formula": "Ba3Mg7Ga4", "space_group": "C2/m", "property": "electric field gradients and quadrupole couplings", "method": {"name": "r²SCAN", "program": "dft", "known_error": "In our tests on 74 crystals, 83 quadrupole couplings of various elements lay typically 10% from the measured ones, and within 25% four times in five, though small ones can be far off."}, "notes": ["The gradients are for atoms at rest. Vzz is the tensor's principal value of largest size. A coupling is the size of eQVzz/h, for the isotope's tabulated quadrupole moment Q (Stone, IAEA, INDC(NDS)-0833, 2021). A site's number counts its element's sites in the structure's order."], "caution": "Some of these results are doubtful; see the notes after them.", "values": {"sites": {"Ba1": {"Vzz_1e21_V_per_m2": -3.79, "asymmetry": 0.35, "isotope": "137Ba", "quadrupole_coupling_size_MHz": 21.6, "highest_NQR_line_MHz": 11.0}, "Ba2": {"Vzz_1e21_V_per_m2": 9.7, "asymmetry": 0.38, "isotope": "137Ba", "quadrupole_coupling_size_MHz": 55.3, "highest_NQR_line_MHz": 28.3}, "Mg1": {"Vzz_1e21_V_per_m2": -1.09, "asymmetry": 0.44, "isotope": "25Mg", "quadrupole_coupling_size_MHz": 5.25, "highest_NQR_line_MHz": 1.52}, "Mg2": {"Vzz_1e21_V_per_m2": 1.37, "asymmetry": 0.4, "isotope": "25Mg", "quadrupole_coupling_size_MHz": 6.58, "highest_NQR_line_MHz": 1.92}, "Mg3": {"Vzz_1e21_V_per_m2": 0.34, "asymmetry": 0.85, "isotope": "25Mg", "quadrupole_coupling_size_MHz": 1.65, "highest_NQR_line_MHz": 0.449}, "Mg4": {"Vzz_1e21_V_per_m2": -0.87, "asymmetry": 0.97, "isotope": "25Mg", "quadrupole_coupling_size_MHz": 4.18, "highest_NQR_line_MHz": 1.11}, "Ga1": {"Vzz_1e21_V_per_m2": 3.51, "asymmetry": 0.56, "Vzz_axis": "at 43° to its shortest bond (to Mg)", "isotope": "69Ga", "quadrupole_coupling_size_MHz": 14.5, "highest_NQR_line_MHz": 7.63}, "Ga2": {"Vzz_1e21_V_per_m2": -2.4, "asymmetry": 0.88, "Vzz_axis": "along b", "isotope": "69Ga", "quadrupole_coupling_size_MHz": 9.94, "highest_NQR_line_MHz": 5.57}}}, "structure": {"cell": {"a": 18.059, "b": 4.865, "c": 10.473, "beta": 124.78}, "sites": [["Ba", "2a", 0, 0, 0], ["Ba", "4i", 0.2998, 0, 0.2922], ["Mg", "2c", 0, 0, 0.5], ["Mg", "4i", 0.1629, 0, 0.4247], ["Mg", "4i", 0.3267, 0, 0.9812], ["Mg", "4i", 0.495, 0, 0.7031], ["Ga", "4i", 0.1223, 0, 0.8341], ["Ga", "4i", 0.3429, 0, 0.719]], "relaxed_in": "r²SCAN", "starting_structure": "a calculated one from the Alexandria database"}, "ground_state": {"method": "r²SCAN", "program": "dft", "energy_above_hull_meV_per_atom": 52, "magnetic_order": "none"}, "notes_on_the_results": {"notes": ["By Löwdin's projections, Ga1's p orbital along the axis of Vzz holds 1.02 electrons, and the two across it 1.05 each on average; Ga2's p orbital along the axis of Vzz holds 1.06 electrons, and the two across it 1.06 each on average. These counts move charge from anions to cations, so they compare only between sites with like neighbours, and to about 0.03 electron. In our tests an imbalance of under 0.2 electron followed the gradient poorly.", "At Ba1, Ba2, Mg1, Mg2, Mg3 and Mg4, a coarser mesh of k-points may change the gradient by up to a quarter, or by 0.04 × 10²¹ V/m² where it is small.", "Where the asymmetry is near 1, Vzz's sign and axis say little."]}, "run_times": {"this_property": ["r²SCAN single point with electric field gradients, 2 runs (14 atoms): 16 s (240 k-points) and 33 s (540 k-points) on 16 vCPUs (AMD EPYC).", "r²SCAN single point (14 atoms, 240 k-points): 24 s on 16 vCPUs (AMD EPYC).", "Together these used 19 vCPU-minutes."]}}